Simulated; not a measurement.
{"formula": "C14H10CdN12S2", "space_group": "C2/c", "property": "Bader charges", "method": {"name": "r²SCAN+rVV10, with Bader's analysis of the density", "program": "our DFT code", "known_error": "In our tests on over 100 crystals, our DFT code's and VASP's mean charges of an element differed by 0.01 e in the median, and by about 0.3 e at most, in perchlorates, where our DFT code's match a calculation with all the electrons."}, "notes": ["Sites are numbered by element in the order of the structure's list, and are given only where an element's atoms differ by 0.05 e or more.", "A Bader charge is not an oxidation state: in a salt it's usually smaller, and in an alloy it also counts how the atoms share the space.", "Our own script averages the atoms' charges, and gives any maximum of the density on a bond between two like atoms of a non-metal or metalloid to those atoms.", "The remaining notes are on the crystal's structure and ground state.", "The gap in r²SCAN+rVV10 is typically 20 to 30% too narrow, by our tests."], "structure": {"cell": {"a": 25.83, "b": 7.156, "c": 10.988, "beta": 114.89}, "sites": [["Cd", "4e", 0, 0.0955, 0.25], ["C", "8f", 0.0638, 0.1327, 0.584], ["C", "8f", 0.0647, 0.3585, 0.0954], ["C", "8f", 0.1102, 0.3549, 0.3068], ["C", "8f", 0.1931, 0.1016, 0.0608], ["C", "8f", 0.1991, 0.5032, 0.817], ["C", "8f", 0.221, 0.018, 0.9909], ["C", "8f", 0.2256, 0.4149, 0.7455], ["N", "8f", 0.0585, 0.1012, 0.4744], ["N", "8f", 0.0605, 0.3066, 0.2103], ["N", "8f", 0.1139, 0.4355, 0.1157], ["N", "8f", 0.1426, 0.4316, 0.2514], ["N", "8f", 0.2199, 0.1357, 0.1923], ["N", "8f", 0.2247, 0.4643, 0.4473], ["H", "8f", 0.0312, 0.3375, -0.0039], ["H", "8f", 0.1233, 0.3385, 0.4132], ["H", "8f", 0.1486, 0.1414, 0.0106], ["H", "8f", 0.1993, 0.0083, 0.3837], ["H", "8f", 0.2036, 0.3906, 0.6385], ["S", "8f", 0.0711, 0.1776, 0.7356]], "relaxed_in": "r²SCAN+rVV10", "starting_structure": "a measured one from the Crystallography Open Database"}, "values": {"mean_charges_e": {"Cd": 1.28, "C": 0.78, "N": -1.15, "H": 0.13, "S": 0.17}, "charges_of_unlike_sites_e": {"C1": 0.54, "C2": 1.07, "C3": 1.09, "C4": 0.56, "C5": 1.01, "C6": 0.55, "C7": 0.62, "N1": -1.42, "N2": -1.29, "N3": -0.72, "N4": -0.94, "N5": -1.26, "N6": -1.28, "H1": 0.13, "H2": 0.19, "H3": 0.1, "H4": 0.11, "H5": 0.13}, "mean_basin_volumes_Å3": {"Cd": 15.4, "C": 9.5, "N": 15.4, "H": 6.1, "S": 29.9}}, "ground_state": {"method": "r²SCAN+rVV10", "program": "our DFT code", "energy_above_hull_meV_per_atom": 268, "magnetic_order": "none"}, "run_times": {"this_property": ["Our DFT code, r²SCAN+rVV10 single point with Bader charges (78 atoms, 48 k-points): 68 s on 16 vCPUs (AMD EPYC)."]}}